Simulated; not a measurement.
{"formula": "MgCr2F12", "space_group": "P-1", "property": "one free layer's structure and bands, and the energy to peel it off the crystal", "method": {"name": "r²SCAN+U+rVV10 (U = 1 eV on Cr), with HSE06 for the gap that is marked so", "program": "dft", "known_error": "Layers with moments or a Hubbard U are all but untested against measurement, and in our tests of r²SCAN+rVV10 on others its exfoliation energies lay within the wide scatter of measurements for three crystals and 35% under the one measurement for a fourth, the gaps of 11 monolayers were on average a fifth narrower than tunnelling spectra give on a substrate (which itself narrows them), and the ionisation energies of three dichalcogenides were within 0.15 eV of the usual values on a substrate, so that with the narrow gaps their affinities came out 0.4 to 0.6 eV too large, while wide-gap BN's ionisation energy was 1.5 eV too small. Those tests were all without HSE06."}, "notes": ["Here k is in the reciprocal vectors of the layer's cell.", "The layer's gap and levels depend on the Hubbard U, and on the program: in our tests on three such layers, two programs' gaps differed by 0.03 to 0.5 eV.", "The layer's values leave out spin–orbit coupling.", "The free layer keeps the order of spins that it has within the crystal, and no other was tried.", "The shortest contact between the crystal's layers is F–F.", "The layer was relaxed with about 14 Å of vacuum between its images, keeping its symmetry, and wasn't tested for distortions or unstable vibrations. Its cell is converged to about 0.3% by its stress, with any steps made between relaxations in fixed cells.", "The space group and the ground state are the bulk crystal's, as are the sizes of the errors in the later notes, though their warnings about the method hold for the layer too.", "The remaining notes are on the crystal's structure and ground state.", "In our tests on five chlorides and bromides, the gap in r²SCAN with a U was up to 1.5 eV too narrow. We have tested no fluoride, whose gap may be several eV too narrow.", "r²SCAN+U+rVV10 can choose the wrong magnetic order, or give one to a crystal that really has none."], "caution": "Some of these results are doubtful; see the notes after them.", "values": {"exfoliation_energy_meV_per_Å2": 14.0, "exfoliation_energy_meV_per_atom": 19, "layer_band_gap_eV": 0.83, "layer_gap_is_direct": null, "layer_least_direct_gap_within_one_spin_eV": 0.84, "layer_least_direct_gap_at": "k = (0, 0.5)", "layer_band_gap_hse06_eV": 2.79, "layer_ionisation_energy_eV": 9.2, "layer_electron_affinity_eV": 8.37, "layer_magnetic_order": "ferromagnetic", "layer_net_moment_μB_per_formula_unit": 2.0, "layer_thickness_between_outermost_nuclei_Å": 6.56, "layer_strain_when_freed_percent": {"least": 0.3, "greatest": 0.6}, "layer_spacing_in_the_crystal_Å": 8.8, "shortest_contact_between_layers_Å": 2.74}, "structure": {"free_layer": {"layer_group_in_its_standard_setting": "p-1", "cell": {"a": 4.802, "b": 4.828, "gamma": 119.37}, "columns": ["element", "x", "y", "height_Å", "moment_within_its_sphere_μB"], "atoms": [["Mg", 0.0, 0.0, 0.0, 0.0], ["Cr", 0.6675, 0.3376, -2.305, 0.84], ["Cr", 0.3325, 0.6624, 2.305, 0.84], ["F", 0.3813, 0.0413, -3.279, 0.02], ["F", 0.6347, 0.6243, -3.162, -0.03], ["F", 0.9742, 0.3407, -3.16, -0.03], ["F", 0.9543, 0.6535, -1.178, 0.01], ["F", 0.6916, 0.0534, -1.152, -0.01], ["F", 0.3575, 0.3061, -1.141, -0.01], ["F", 0.6425, 0.6939, 1.141, -0.01], ["F", 0.3084, 0.9466, 1.152, -0.01], ["F", 0.0457, 0.3465, 1.178, 0.01], ["F", 0.0258, 0.6593, 3.16, -0.03], ["F", 0.3653, 0.3757, 3.162, -0.03], ["F", 0.6187, 0.9587, 3.279, 0.02]], "relaxed_in": "r²SCAN+U+rVV10 (U = 1 eV on Cr)"}, "bulk_crystal": {"cell": {"a": 4.777, "b": 4.816, "c": 8.798, "alpha": 89.82, "beta": 90.69, "gamma": 119.48}, "sites": [["Mg", "1a", 0, 0, 0], ["Cr", "2i", 0.3391, 0.6636, 0.2623], ["F", "2i", 0.0365, 0.6639, 0.361], ["F", "2i", 0.0452, 0.3469, 0.1343], ["F", "2i", 0.3133, 0.9494, 0.1316], ["F", "2i", 0.356, 0.3095, 0.8711], ["F", "2i", 0.3639, 0.0399, 0.6287], ["F", "2i", 0.3723, 0.3742, 0.3589]], "relaxed_in": "r²SCAN+U+rVV10 (U = 1 eV on Cr)", "starting_structure": "a calculated one from the Alexandria database"}}, "ground_state": {"method": "r²SCAN+U+rVV10", "program": "dft", "energy_above_hull_meV_per_atom": 0, "magnetic_order": "ferromagnetic", "kind_of_order_is_decided_in_this_method": false}, "notes_on_the_results": {"notes": ["The layer's gap comes out indirect, with its valence top at k = (0, 0.5) and its conduction bottom at k = (0.5, 0), but by under 0.1 eV, too little for the method to settle.", "In HSE06, by the DFT code, at the same positions and without spin–orbit coupling, the layer's gap is 2.79 eV. The crystal's gap in HSE06 is 2.68 eV.", "Its electrons with a Hubbard U keep the orbitals that they fill in the crystal.", "The remaining notes are on the crystal's structure and ground state.", "The magnetic order is undecided, since the lowest states are too close to rank with confidence."]}, "run_times": {"this_property": ["r²SCAN+U+rVV10 single point, 9 runs (15 atoms, spin-polarised): from 23 s (245 k-points) to 30 s (49 k-points, cell with vacuum) on 16 vCPUs (AMD EPYC), summing to 4.0 min.", "r²SCAN+U+rVV10 relaxation in a fixed cell, 5 runs (15 atoms, 49 k-points, spin-polarised, cell with vacuum): from 30 s to 48 s (both of those: 5 steps) on 16 vCPUs (AMD EPYC), summing to 3.1 min.", "r²SCAN+U+rVV10 single point with band energies, 2 runs (15 atoms, 49 k-points, spin-polarised, cell with vacuum): 42 s (bands at 46 k-points) and 69 s (bands at 188 k-points) on 16 vCPUs (AMD EPYC).", "HSE06 single point with band energies, 2 runs (15 atoms, bands at 5 k-points, spin-polarised): 51 s (50 k-points) and 67 s (25 k-points, cell with vacuum) on 16 vCPUs (AMD EPYC).", "Together these used 2.9 vCPU-hours."]}}